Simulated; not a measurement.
{"formula": "C6H6AgNO4", "space_group": "P2_1/c", "property": "Bader charges", "method": {"name": "r²SCAN+rVV10, with Bader's analysis of the density", "program": "our DFT code", "known_error": "In our tests on over 100 crystals, our DFT code's and VASP's mean charges of an element differed by 0.01 e in the median, and by about 0.3 e at most, in perchlorates, where our DFT code's match a calculation with all the electrons."}, "notes": ["Sites are numbered by element in the order of the structure's list, and are given only where an element's atoms differ by 0.05 e or more.", "A Bader charge is not an oxidation state: in a salt it's usually smaller, and in an alloy it also counts how the atoms share the space.", "Our own script averages the atoms' charges, and gives any maximum of the density on a bond between two like atoms of a non-metal or metalloid to those atoms.", "The remaining notes are on the crystal's structure and ground state.", "r²SCAN+rVV10 puts Cu's and Ag's filled d levels too high, so such a compound's gap is typically 0.6 to 1.1 eV too narrow, and can close."], "caution": "The crystal's structure or ground state is in some doubt; see the notes after the results.", "structure": {"cell": {"a": 3.455, "b": 17.269, "c": 11.396, "beta": 93}, "sites": [["Ag", "4e", 0.1899, 0.0294, 0.4075], ["C", "4e", 0.1549, 0.708, 0.4484], ["C", "4e", 0.1487, 0.647, 0.9229], ["C", "4e", 0.2266, 0.635, 0.4065], ["C", "4e", 0.2344, 0.7269, 0.8817], ["C", "4e", 0.3951, 0.7379, 0.7733], ["C", "4e", 0.4621, 0.6884, 0.2336], ["O", "4e", 0.0139, 0.141, 0.481], ["O", "4e", 0.1691, 0.0824, 0.867], ["O", "4e", 0.2468, 0.5923, 0.8576], ["O", "4e", 0.4386, 0.5561, 0.2602], ["N", "4e", 0.3749, 0.6259, 0.2994], ["H", "4e", 0.0299, 0.7131, 0.5331], ["H", "4e", 0.021, 0.5887, 0.698], ["H", "4e", 0.1671, 0.5826, 0.4542], ["H", "4e", 0.3071, 0.0363, 0.8432], ["H", "4e", 0.4128, 0.1754, 0.3491], ["H", "4e", 0.4741, 0.6888, 0.7201]], "relaxed_in": "r²SCAN+rVV10", "starting_structure": "a measured one from the Crystallography Open Database"}, "values": {"mean_charges_e": {"Ag": 0.65, "C": 0.43, "O": -1.08, "N": -0.72, "H": 0.3}, "charges_of_unlike_sites_e": {"C1": 0.02, "C2": 1.73, "C3": 0.42, "C4": 0.0, "C5": 0.0, "C6": 0.4, "O1": -1.23, "O2": -1.22, "O3": -1.22, "O4": -0.64, "H1": 0.12, "H2": 0.6, "H3": 0.18, "H4": 0.61, "H5": 0.16, "H6": 0.14}, "mean_basin_volumes_Å3": {"Ag": 18.6, "C": 8.8, "O": 15.6, "N": 9.0, "H": 4.3}}, "ground_state": {"method": "r²SCAN+rVV10", "program": "our DFT code", "energy_above_hull_meV_per_atom": 301, "magnetic_order": "none"}, "notes_on_the_results": {"notes": ["The remaining notes are on the crystal's structure and ground state.", "Its volume ends 6% smaller than in the measured structure from which it began.", "The crystal's strongest bonds, judged by their lengths, formed layers before its relaxation, and now form a three-dimensional network."]}, "run_times": {"this_property": ["Our DFT code, r²SCAN+rVV10 single point with Bader charges (72 atoms, 72 k-points): 44 s on 16 vCPUs (AMD EPYC)."]}}